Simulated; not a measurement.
{"formula": "Bi2Se3", "space_group": "C2/m", "property": "point defect", "of": {"defect": "O on Se's site", "site": ["Se", "4i", 0.1705, 0, 0.1391]}, "method": {"name": "r²SCAN+rVV10 supercell at one k-point, searched from several starting structures in PBEsol, corrected for its size, and set against HSE06's band edges", "program": "VASP 6.6.1, with our DFT code for the band edges and the permittivity, and pydefect 0.10.1 for the correction", "known_error": "This sort of defect wasn't checked systematically, but donors' levels deeper than 0.1 eV were 0.4 eV from measured ones on average, and anion vacancies' 0.6 eV; formation energies were 0.5 eV off for Schottky and Frenkel pairs, nearly all in halides, and a like calculation of neutral oxygen vacancies was 0.8 eV off."}, "notes": ["Charges from +2 to −2 were calculated, in a supercell of 50 atoms whose images lie 9.6 Å apart. There, at one mean-value k-point, away from Γ, VASP relaxed 17 defect structures with PBEsol, and then, with r²SCAN+rVV10, the best at each charge that the defect held. A relaxation stops, often at its first step in the second functional, once it is predicted to gain under 4 meV more in the first or 8 meV in the second, and that gain is counted. One that runs out of steps may have up to 50 meV left. The size correction (after Kumagai and Oba) uses a static permittivity of 14 to 81 by axis. Of three sites it is on the one that is lowest at a charge of 0, by 0.08 and 0.11 eV in PBEsol. Its other charges were started only there, and on another site its levels may differ.", "O₂ is taken as no richer than at 1000 K and 1 bar, and all else is at 0 K.", "The remaining notes are on the crystal's structure and ground state.", "The ground state's two gaps alone don't show whether spin–orbit coupling has inverted the bands.", "Without spin–orbit coupling, the gap in r²SCAN+rVV10 of a compound of Pb, Bi or Po can be far wider than the real one, as it is in PbTe and Bi₂Te₃.", "With spin–orbit coupling a gap in r²SCAN+rVV10 is usually too narrow, unless the bands are inverted, so it needn't be nearer the real one than the gap without."], "caution": "Some of these results are doubtful; see the notes after them.", "structure": {"cell": {"a": 14.923, "b": 4.044, "c": 9.557, "beta": 93.8}, "sites": [["Bi", "4i", 0.0217, 0, 0.2916], ["Bi", "4i", 0.2331, 0, 0.6989], ["Se", "4i", 0.1705, 0, 0.1391], ["Se", "4i", 0.3597, 0, 0.5049], ["Se", "4i", 0.4323, 0, 0.1439]], "relaxed_in": "r²SCAN+rVV10", "starting_structure": "a calculated one from the Materials Cloud three-dimensional crystals database, as copied in the data set Massive Atomic Diversity"}, "values": {"host_band_gap_eV": 0.84, "stable_charges": [2, 0], "transition_levels": [{"charges": "+2/0", "above_valence_band_eV": 0.4, "below_conduction_band_eV": 0.44}], "formation_energy_with_fermi_level_at_valence_band_top_eV": {"+2": 0.13, "+1": 0.89, "0": 0.93, "-1": 2.36, "-2": 3.37}, "formation_energy_with_fermi_level_in_mid_gap_eV": 0.93, "growth_for_these_energies": {"favours_the_defect": "most", "chemical_potentials_from_elements_at_0_K_eV": {"O": -2.06, "Se": -0.21}, "in_equilibrium_with": ["solid Bi₂O₂Se from the Materials Project"]}}, "ground_state": {"method": "r²SCAN+rVV10", "program": "our DFT code", "energy_above_hull_meV_per_atom": 62, "magnetic_order": "none"}, "notes_on_the_results": {"notes": ["Aligned by the mean electrostatic potential, HSE06's valence-band top lies 0.17 eV below r²SCAN+rVV10's, and its conduction-band bottom 0.09 eV above r²SCAN+rVV10's, whose gap is 0.59 eV with the supercell's settings. These values leave out spin–orbit coupling, which narrows the ground state's gap by 0.23 eV. Unless it is said below, a deep level stays put while those edges move, so its depth changes by that edge's shift.", "The level (+2/0) takes more than one electron at once (negative U), and there the charge +1 lies 0.36 eV higher.", "At a charge of 0, it has 3 Bi at 2.23 to 2.31 Å, where Se had 3 Bi at 2.74 to 2.87 Å, and lies 0.9 Å off the site. At a charge of +2, it has 3 Bi at 2.19 to 2.33 Å, where Se had 3 Bi at 2.74 to 2.87 Å, and lies 0.9 Å off the site, and one Se atom has moved 0.9 Å towards the defect's site.", "At a charge of −2 it or the atoms near it can rearrange, but the best such structure that was found misses being stable by 0.76 eV where it comes nearest: it has 3 Bi at 2.15 to 2.84 Å, where Se had 3 Bi at 2.74 to 2.87 Å, and lies 0.7 Å off the site.", "At a charge of −1, where it isn't stable, the last carriers may be the band's own, which only so small a cell holds near the defect. An electron that might trap itself beside it wasn't sought. Only the nearest neighbours are listed, so longer bonds may be left out.", "The remaining notes are on the crystal's structure and ground state.", "The crystal lies 62 meV per atom above another structure of this formula, a measured one (COD 9011965) in space group R-3m."]}, "run_times": {"this_property": ["Our DFT code, r²SCAN single point, 2 runs (10 atoms): 9 s (40 k-points) and 14 s (144 k-points) on 4 vCPUs (AMD EPYC).", "Our DFT code, r²SCAN single point with band energies (10 atoms, 96 k-points, bands at 140 k-points): 14 s on 16 vCPUs (AMD EPYC).", "Our DFT code, r²SCAN single point with band energies, 5 runs (10 atoms): from 15 s (81 k-points, bands at 4 k-points) to 21 s (96 k-points, bands at 39 k-points) on 4 vCPUs (AMD EPYC), summing to 87 s.", "Our DFT code, HSE06 single point with band energies (10 atoms, 60 k-points, bands at 6 k-points): 3.0 min on 16 vCPUs (AMD EPYC).", "Our DFT code, r²SCAN DFPT Γ-point phonons, permittivity and Born charges with their ground state (10 atoms, 144 k-points, further k-points of its own for the field's response): 2.1 min on 16 vCPUs (AMD EPYC).", "pydefect, finite-size charge corrections, 18 runs: 2 to 3 s each on 4 vCPUs, summing to 41 s.", "Its runs, timed or not, include those on the perfect crystal, and any on an element, but not those behind its hull of competing phases."]}}